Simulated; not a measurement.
{"formula": "La2CoNiSn4", "space_group": "Amm2", "property": "magnetic moments under pressure", "method": {"name": "r²SCAN, from cells of slightly less and more volume with the shape and atoms relaxed, at 0 K", "program": "dft", "known_error": "In our tests of r²SCAN on three strongly magnetic metals, the net moment's fall with pressure was within 12% of the measured one in two of them, but three times too small in YFe₂, and in 29 crystals whose d ln m/d ln V was 1 or more, another meta-GGA found no magnetic order in half, and typically differed by a factor of two in the rest."}, "notes": ["The values leave out spin–orbit coupling.", "The remaining notes are on the crystal's structure and ground state.", "r²SCAN puts the magnetic metals Cr, Fe and Co too low in energy beside many of their compounds, so one that has been made can seem unstable, most of all where that element is among its competing phases."], "caution": "The crystal's structure or ground state is in some doubt; see the notes after the results.", "values": {"log_moment_slope_with_log_volume": 1.51, "hydrostatic_bulk_modulus_GPa": 76.7}, "structure": {"cell": {"a": 4.538, "b": 4.527, "c": 18.492}, "sites": [["La", "2a", 0, 0, 0], ["La", "2b", 0.5, 0, 0.2212], ["Co", "2a", 0, 0, 0.7892], ["Ni", "2b", 0.5, 0, 0.428], ["Sn", "2a", 0, 0, 0.3612], ["Sn", "2a", 0, 0, 0.6542], ["Sn", "2b", 0.5, 0, 0.5617], ["Sn", "2b", 0.5, 0, 0.8606]], "relaxed_in": "r²SCAN", "starting_structure": "a calculated one from the Open Quantum Materials Database"}, "ground_state": {"method": "r²SCAN", "program": "dft", "energy_above_hull_meV_per_atom": 14, "magnetic_order": "antiferromagnetic"}, "notes_on_the_results": {"notes": ["With 2% less and more volume (steps of 0.02 in ln V), and the shape and atoms relaxed, in the same magnetic order, the pressure changes by +1.61 and −1.46 GPa, which is a bulk modulus of 76.7 GPa. Each 1% of volume changes a by 0.27%, b by 0.43% and c by 0.30%.", "The integral of the spin density's size, which is 0.25 μB per atom, changes by −3.16% when squeezed and by +2.86% when stretched, so d ln m/d ln V is 1.51.", "The remaining notes are on the crystal's structure and ground state.", "Only some starts reach its moments, and DFT often gives such a metal moments that the real one lacks, so this one's may not be real.", "In its magnetic order, a distortion shifts atoms by up to 0.04 Å, which is averaged out in the structure that is given."]}, "run_times": {"this_property": ["r²SCAN relaxation in a fixed cell, 7 runs (16 atoms, 252 k-points, spin-polarised): from 2.4 min (4 steps) to 7.5 min (5 steps) on 16 vCPUs, summing to 37 min."]}}